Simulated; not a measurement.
{"formula": "C12H24Br2CaN6O7", "space_group": "C2", "property": "Raman spectrum", "method": {"name": "harmonic modes at Γ, from force constants by displacements in r²SCAN+rVV10, and Born charges and Raman tensors by perturbation theory in r²SCAN, with Placzek's formula for a powder's areas at 532 nm and 300 K, off resonance", "program": "The DFT code, with our own scripts for the modes, their symmetries and their areas", "known_error": "In our tests on 40 insulators, half of 110 measured Raman lines were met within 1.4%, and nine in ten within 7%; the line of largest area was the one that is measured strongest in 8 of 10 crystals (whose spectra we took from memory), and no efficiency was set against a measured one."}, "notes": ["Strongest means of largest area. Widths aren't calculated, and a narrow line may stand taller.", "Only a few kinds of bond are examined in naming a mode's motion, so it may also stretch others.", "Polar modes are given at their transverse frequencies, with only the Raman area that is scattered within about 15 cm⁻¹ of those. Their longitudinal and oblique waves scatter at other frequencies, and are left out of the lines, the total and the shares.", "Stability away from Γ wasn't calculated.", "The remaining notes are on the crystal's structure and ground state.", "The gap in r²SCAN+rVV10 is typically 20 to 30% too narrow, by our tests."], "caution": "Some of these results are doubtful; see the notes after them.", "structure": {"cell": {"a": 20.806, "b": 5.025, "c": 10.994, "beta": 116.54}, "sites": [["Ca", "2a", 0, 0.0146, 0], ["C", "4c", 0.0744, 0.5194, 0.9181], ["C", "4c", 0.099, 0.39, 0.8201], ["C", "4c", 0.1791, 0.325, 0.8983], ["C", "4c", 0.2107, 0.2025, 0.8143], ["C", "4c", 0.2244, 0.9172, 0.6811], ["C", "4c", 0.2305, 0.7824, 0.2018], ["O", "2b", 0, 0.9662, 0.5], ["O", "4c", 0.0603, 0.7636, 0.9036], ["O", "4c", 0.0727, 0.3703, 0.008], ["O", "4c", 0.0903, 0.9436, 0.226], ["N", "4c", 0.0858, 0.5706, 0.7049], ["N", "4c", 0.1832, 0.9729, 0.7408], ["N", "4c", 0.2229, 0.5986, 0.2864], ["H", "4c", 0.0331, 0.0832, 0.4856], ["H", "4c", 0.0341, 0.6406, 0.6613], ["H", "4c", 0.0685, 0.2072, 0.7794], ["H", "4c", 0.0791, 0.7987, 0.2724], ["H", "4c", 0.0991, 0.0962, 0.2868], ["H", "4c", 0.0934, 0.4761, 0.6292], ["H", "4c", 0.1207, 0.7386, 0.7316], ["H", "4c", 0.1839, 0.1915, 0.9805], ["H", "4c", 0.1832, 0.5956, 0.316], ["H", "4c", 0.1934, 0.9454, 0.1607], ["H", "4c", 0.2083, 0.5067, 0.9456], ["H", "4c", 0.2173, 0.7507, 0.6142], ["Br", "4c", 0.0981, 0.4331, 0.4187]], "relaxed_in": "r²SCAN+rVV10", "starting_structure": "a measured one from the Crystallography Open Database"}, "values": {"lines_allowed_by_symmetry": 153, "strongest_line_cm-1": 3509, "strongest_line_percent_of_area": 7, "strongest_line_efficiency_1e-9_per_cm_per_sr": 47, "total_efficiency_1e-9_per_cm_per_sr": 680, "lines": [{"frequency_cm-1": 26, "symmetry": "B", "area_percent_of_strongest": null, "kinetic_energy_and_motion": "O 41%, C 23%, Br 16%"}, {"frequency_cm-1": 49, "symmetry": "B", "area_percent_of_strongest": null, "kinetic_energy_and_motion": "Br 68%, O 19%"}, {"frequency_cm-1": 50, "symmetry": "A", "area_percent_of_strongest": 11, "kinetic_energy_and_motion": "Br 34%, O 23%, C 19%"}, {"frequency_cm-1": 58, "symmetry": "B", "area_percent_of_strongest": 6, "kinetic_energy_and_motion": "O 47%, Br 30%"}, {"frequency_cm-1": 59, "symmetry": "A", "area_percent_of_strongest": 7, "kinetic_energy_and_motion": "Br 71%"}, {"frequency_cm-1": 62, "symmetry": "B", "area_percent_of_strongest": 14, "kinetic_energy_and_motion": "C 34%, N 28%, Br 22%"}, {"frequency_cm-1": 62, "symmetry": "A", "area_percent_of_strongest": 27, "kinetic_energy_and_motion": "Br 51%, N 19%, C 18%"}, {"frequency_cm-1": 66, "symmetry": "B", "area_percent_of_strongest": 30, "kinetic_energy_and_motion": "C 31%, N 30%, O 20%"}, {"frequency_cm-1": 69, "symmetry": "A", "area_percent_of_strongest": 30, "kinetic_energy_and_motion": "Br 29%, C 28%, N 19%"}, {"frequency_cm-1": 74, "symmetry": "A", "area_percent_of_strongest": 10, "kinetic_energy_and_motion": "C 34%, N 30%, O 17%; turns C₆H₉O₂N₃ groups"}, {"frequency_cm-1": 77, "symmetry": "B", "area_percent_of_strongest": 5, "kinetic_energy_and_motion": "C 45%, N 20%"}, {"frequency_cm-1": 93, "symmetry": "A", "area_percent_of_strongest": 24, "kinetic_energy_and_motion": "C 42%, N 23%, H 17%; bends C₆H₉O₂N₃ groups"}, {"frequency_cm-1": 97, "symmetry": "B", "area_percent_of_strongest": 13, "kinetic_energy_and_motion": "O 26%, C 25%, N 20%"}, {"frequency_cm-1": 101, "symmetry": "A", "area_percent_of_strongest": 6, "kinetic_energy_and_motion": "O 52%, Br 19%, C 18%"}, {"frequency_cm-1": 106, "symmetry": "B", "area_percent_of_strongest": 1, "kinetic_energy_and_motion": "O 46%, Br 19%, Ca 16%"}, {"frequency_cm-1": 113, "symmetry": "A", "area_percent_of_strongest": 3, "kinetic_energy_and_motion": "Br 28%, C 28%, O 21%"}, {"frequency_cm-1": 120, "symmetry": "B", "area_percent_of_strongest": 11, "kinetic_energy_and_motion": "O 43%, Br 21%"}, {"frequency_cm-1": 127, "symmetry": "A", "area_percent_of_strongest": 16, "kinetic_energy_and_motion": "O 33%, Ca 26%, C 21%"}, {"frequency_cm-1": 133, "symmetry": "A", "area_percent_of_strongest": 54, "kinetic_energy_and_motion": "O 43%, C 20%, N 20%"}, {"frequency_cm-1": 136, "symmetry": "B", "area_percent_of_strongest": 10, "kinetic_energy_and_motion": "O 41%, C 28%"}, {"frequency_cm-1": 140, "symmetry": "B", "area_percent_of_strongest": 10, "kinetic_energy_and_motion": "O 51%, C 18%; bends C₆H₉O₂N₃ groups"}, {"frequency_cm-1": 141, "symmetry": "A", "area_percent_of_strongest": 30, "kinetic_energy_and_motion": "N 30%, O 29%, C 27%"}, {"frequency_cm-1": 144, "symmetry": "B", "area_percent_of_strongest": 7, "kinetic_energy_and_motion": "O 52%, N 21%"}, {"frequency_cm-1": 169, "symmetry": "B", "area_percent_of_strongest": 7, "kinetic_energy_and_motion": "O 60%; shifts H₂O groups"}, {"frequency_cm-1": 169, "symmetry": "A", "area_percent_of_strongest": 27, "kinetic_energy_and_motion": "O 35%, C 33%, N 16%"}, {"frequency_cm-1": 173, "symmetry": "B", "area_percent_of_strongest": 7, "kinetic_energy_and_motion": "O 50%, C 17%"}, {"frequency_cm-1": 177, "symmetry": "A", "area_percent_of_strongest": 11, "kinetic_energy_and_motion": "O 71%; shifts H₂O groups"}, {"frequency_cm-1": 192, "symmetry": "B", "area_percent_of_strongest": 6, "kinetic_energy_and_motion": "O 58%"}, {"frequency_cm-1": 196, "symmetry": "A", "area_percent_of_strongest": 2, "kinetic_energy_and_motion": "O 62%; shifts H₂O groups"}, {"frequency_cm-1": 199, "symmetry": "B", "area_percent_of_strongest": 6, "kinetic_energy_and_motion": "O 56%, N 15%"}, {"frequency_cm-1": 203, "symmetry": "B", "area_percent_of_strongest": 2, "kinetic_energy_and_motion": "N 28%, O 25%, C 20%"}, {"frequency_cm-1": 204, "symmetry": "A", "area_percent_of_strongest": 6, "kinetic_energy_and_motion": "O 32%, N 29%, C 19%"}, {"frequency_cm-1": 232, "symmetry": "A", "area_percent_of_strongest": 2, "kinetic_energy_and_motion": "O 38%, Ca 21%, N 20%; bends C₆H₉O₂N₃ groups"}, {"frequency_cm-1": 281, "symmetry": "A", "area_percent_of_strongest": 5, "kinetic_energy_and_motion": "O 85%; shifts H₂O groups"}, {"frequency_cm-1": 285, "symmetry": "B", "area_percent_of_strongest": 3, "kinetic_energy_and_motion": "Ca 33%, O 27%, N 20%"}, {"frequency_cm-1": 285, "symmetry": "A", "area_percent_of_strongest": 5, "kinetic_energy_and_motion": "O 58%, Ca 21%"}, {"frequency_cm-1": 302, "symmetry": "A", "area_percent_of_strongest": 10, "kinetic_energy_and_motion": "C 44%, N 30%, H 24%; bends C₆H₉O₂N₃ groups"}, {"frequency_cm-1": 305, "symmetry": "B", "area_percent_of_strongest": 3, "kinetic_energy_and_motion": "C 45%, N 31%, H 22%; bends C₆H₉O₂N₃ groups"}, {"frequency_cm-1": 341, "symmetry": "B", "area_percent_of_strongest": "<1", "kinetic_energy_and_motion": "O 34%, Ca 26%"}, {"frequency_cm-1": 341, "symmetry": "A", "area_percent_of_strongest": 2, "kinetic_energy_and_motion": "C 28%, O 27%, H 23%; bends C₆H₉O₂N₃ groups"}, {"frequency_cm-1": 347, "symmetry": "B", "area_percent_of_strongest": "<1", "kinetic_energy_and_motion": "O 32%, Ca 27%, C 17%"}, {"frequency_cm-1": 374, "symmetry": "B", "area_percent_of_strongest": 3, "kinetic_energy_and_motion": "H 58%, O 18%"}, {"frequency_cm-1": 381, "symmetry": "A", "area_percent_of_strongest": 10, "kinetic_energy_and_motion": "H 29%, C 24%, N 23%; bends C₆H₉O₂N₃ groups"}, {"frequency_cm-1": 383, "symmetry": "B", "area_percent_of_strongest": 6, "kinetic_energy_and_motion": "H 60%, O 18%"}, {"frequency_cm-1": 419, "symmetry": "B", "area_percent_of_strongest": "<1", "kinetic_energy_and_motion": "C 42%, H 28%, O 18%; bends C₆H₉O₂N₃ groups"}, {"frequency_cm-1": 421, "symmetry": "A", "area_percent_of_strongest": 5, "kinetic_energy_and_motion": "C 44%, H 26%, O 17%; bends C₆H₉O₂N₃ groups"}, {"frequency_cm-1": 435, "symmetry": "A", "area_percent_of_strongest": "<1", "kinetic_energy_and_motion": "H 92%; turns H₂O groups"}, {"frequency_cm-1": 435, "symmetry": "B", "area_percent_of_strongest": "<1", "kinetic_energy_and_motion": "H 92%; turns H₂O groups"}, {"frequency_cm-1": 447, "symmetry": "B", "area_percent_of_strongest": "<1", "kinetic_energy_and_motion": "H 83%; bends C₆H₉O₂N₃ groups"}, {"frequency_cm-1": 458, "symmetry": "A", "area_percent_of_strongest": 6, "kinetic_energy_and_motion": "H 81%; bends C₆H₉O₂N₃ groups"}, {"frequency_cm-1": 494, "symmetry": "B", "area_percent_of_strongest": "<1", "kinetic_energy_and_motion": "H 91%; turns H₂O groups"}, {"frequency_cm-1": 495, "symmetry": "A", "area_percent_of_strongest": 3, "kinetic_energy_and_motion": "H 96%; turns H₂O groups"}, {"frequency_cm-1": 545, "symmetry": "B", "area_percent_of_strongest": "<1", "kinetic_energy_and_motion": "O 33%, N 27%, C 24%; bends C₆H₉O₂N₃ groups"}, {"frequency_cm-1": 549, "symmetry": "A", "area_percent_of_strongest": 3, "kinetic_energy_and_motion": "O 33%, N 26%, C 24%; bends C₆H₉O₂N₃ groups"}, {"frequency_cm-1": 594, "symmetry": "A", "area_percent_of_strongest": 4, "kinetic_energy_and_motion": "H 96%; turns H₂O groups"}, {"frequency_cm-1": 594, "symmetry": "B", "area_percent_of_strongest": 4, "kinetic_energy_and_motion": "H 96%; turns H₂O groups"}, {"frequency_cm-1": 623, "symmetry": "B", "area_percent_of_strongest": "<1", "kinetic_energy_and_motion": "N 40%, C 31%, H 29%; bends C₆H₉O₂N₃ groups"}, {"frequency_cm-1": 624, "symmetry": "A", "area_percent_of_strongest": 1, "kinetic_energy_and_motion": "H 44%, N 31%, C 23%; bends C₆H₉O₂N₃ groups"}, {"frequency_cm-1": 637, "symmetry": "B", "area_percent_of_strongest": 5, "kinetic_energy_and_motion": "H 92%; turns H₂O groups"}, {"frequency_cm-1": 641, "symmetry": "A", "area_percent_of_strongest": 6, "kinetic_energy_and_motion": "H 75%; turns H₂O groups"}, {"frequency_cm-1": 666, "symmetry": "B", "area_percent_of_strongest": 2, "kinetic_energy_and_motion": "C 56%, N 21%, H 18%; bends C₆H₉O₂N₃ groups"}, {"frequency_cm-1": 668, "symmetry": "A", "area_percent_of_strongest": 10, "kinetic_energy_and_motion": "C 59%, N 21%, H 15%; bends C₆H₉O₂N₃ groups"}, {"frequency_cm-1": 679, "symmetry": "B", "area_percent_of_strongest": 1, "kinetic_energy_and_motion": "C 46%, O 35%; bends C₆H₉O₂N₃ groups"}, {"frequency_cm-1": 680, "symmetry": "A", "area_percent_of_strongest": 1, "kinetic_energy_and_motion": "C 46%, O 35%; bends C₆H₉O₂N₃ groups"}, {"frequency_cm-1": 722, "symmetry": "A", "area_percent_of_strongest": 2, "kinetic_energy_and_motion": "C 65%, H 18%; bends C₆H₉O₂N₃ groups"}, {"frequency_cm-1": 722, "symmetry": "B", "area_percent_of_strongest": 4, "kinetic_energy_and_motion": "C 57%, H 36%; bends C₆H₉O₂N₃ groups"}, {"frequency_cm-1": 737, "symmetry": "B", "area_percent_of_strongest": "<1", "kinetic_energy_and_motion": "H 58%, C 26%; bends C₆H₉O₂N₃ groups"}, {"frequency_cm-1": 739, "symmetry": "A", "area_percent_of_strongest": 2, "kinetic_energy_and_motion": "H 84%; bends C₆H₉O₂N₃ groups"}, {"frequency_cm-1": 799, "symmetry": "A", "area_percent_of_strongest": 5, "kinetic_energy_and_motion": "H 75%, C 23%; bends C₆H₉O₂N₃ groups"}, {"frequency_cm-1": 800, "symmetry": "B", "area_percent_of_strongest": "<1", "kinetic_energy_and_motion": "H 75%, C 24%; bends C₆H₉O₂N₃ groups"}, {"frequency_cm-1": 819, "symmetry": "B", "area_percent_of_strongest": "<1", "kinetic_energy_and_motion": "C 62%, O 21%; bends C₆H₉O₂N₃ groups"}, {"frequency_cm-1": 819, "symmetry": "A", "area_percent_of_strongest": 3, "kinetic_energy_and_motion": "C 65%, O 21%; bends C₆H₉O₂N₃ groups"}, {"frequency_cm-1": 842, "symmetry": "A", "area_percent_of_strongest": 3, "kinetic_energy_and_motion": "H 72%, C 24%; bends C₆H₉O₂N₃ groups"}, {"frequency_cm-1": 846, "symmetry": "B", "area_percent_of_strongest": 2, "kinetic_energy_and_motion": "H 73%, C 22%; bends C₆H₉O₂N₃ groups"}, {"frequency_cm-1": 865, "symmetry": "A", "area_percent_of_strongest": 5, "kinetic_energy_and_motion": "C 43%, H 34%, N 17%; bends C₆H₉O₂N₃ groups"}, {"frequency_cm-1": 866, "symmetry": "B", "area_percent_of_strongest": "<1", "kinetic_energy_and_motion": "C 45%, H 34%, N 17%; bends C₆H₉O₂N₃ groups"}, {"frequency_cm-1": 926, "symmetry": "A", "area_percent_of_strongest": 8, "kinetic_energy_and_motion": "C 42%, H 32%, O 24%; bends C₆H₉O₂N₃ groups"}, {"frequency_cm-1": 927, "symmetry": "B", "area_percent_of_strongest": "<1", "kinetic_energy_and_motion": "C 43%, H 29%, O 26%"}, {"frequency_cm-1": 947, "symmetry": "B", "area_percent_of_strongest": 7, "kinetic_energy_and_motion": "H 49%, C 39%; bends C₆H₉O₂N₃ groups"}, {"frequency_cm-1": 951, "symmetry": "A", "area_percent_of_strongest": 3, "kinetic_energy_and_motion": "N 43%, C 34%, H 22%; bends C₆H₉O₂N₃ groups"}, {"frequency_cm-1": 953, "symmetry": "A", "area_percent_of_strongest": 5, "kinetic_energy_and_motion": "H 41%, C 40%, N 17%; bends C₆H₉O₂N₃ groups"}, {"frequency_cm-1": 953, "symmetry": "B", "area_percent_of_strongest": 2, "kinetic_energy_and_motion": "N 47%, C 34%, H 18%; bends C₆H₉O₂N₃ groups"}, {"frequency_cm-1": 1009, "symmetry": "B", "area_percent_of_strongest": "<1", "kinetic_energy_and_motion": "N 45%, C 31%, H 24%"}, {"frequency_cm-1": 1010, "symmetry": "A", "area_percent_of_strongest": 12, "kinetic_energy_and_motion": "N 44%, C 30%, H 26%"}, {"frequency_cm-1": 1089, "symmetry": "A", "area_percent_of_strongest": 3, "kinetic_energy_and_motion": "H 70%, C 20%; bends C₆H₉O₂N₃ groups"}, {"frequency_cm-1": 1092, "symmetry": "B", "area_percent_of_strongest": "<1", "kinetic_energy_and_motion": "H 72%, C 21%; bends C₆H₉O₂N₃ groups"}, {"frequency_cm-1": 1094, "symmetry": "A", "area_percent_of_strongest": 7, "kinetic_energy_and_motion": "C 50%, H 36%"}, {"frequency_cm-1": 1095, "symmetry": "B", "area_percent_of_strongest": 3, "kinetic_energy_and_motion": "C 52%, H 30%"}, {"frequency_cm-1": 1106, "symmetry": "B", "area_percent_of_strongest": 3, "kinetic_energy_and_motion": "H 57%, C 32%; bends C₆H₉O₂N₃ groups"}, {"frequency_cm-1": 1107, "symmetry": "A", "area_percent_of_strongest": 4, "kinetic_energy_and_motion": "H 52%, C 37%; bends C₆H₉O₂N₃ groups"}, {"frequency_cm-1": 1131, "symmetry": "B", "area_percent_of_strongest": 3, "kinetic_energy_and_motion": "H 64%, C 23%; bends C₆H₉O₂N₃ groups"}, {"frequency_cm-1": 1133, "symmetry": "A", "area_percent_of_strongest": 4, "kinetic_energy_and_motion": "H 65%, C 22%; bends C₆H₉O₂N₃ groups"}, {"frequency_cm-1": 1157, "symmetry": "B", "area_percent_of_strongest": 5, "kinetic_energy_and_motion": "H 56%, C 23%, N 21%; bends C₆H₉O₂N₃ groups"}, {"frequency_cm-1": 1159, "symmetry": "A", "area_percent_of_strongest": 23, "kinetic_energy_and_motion": "H 55%, C 24%, N 21%; bends C₆H₉O₂N₃ groups"}, {"frequency_cm-1": 1220, "symmetry": "B", "area_percent_of_strongest": 2, "kinetic_energy_and_motion": "H 62%, C 31%; bends C₆H₉O₂N₃ groups"}, {"frequency_cm-1": 1223, "symmetry": "A", "area_percent_of_strongest": 9, "kinetic_energy_and_motion": "H 61%, C 32%; bends C₆H₉O₂N₃ groups"}, {"frequency_cm-1": 1254, "symmetry": "A", "area_percent_of_strongest": 3, "kinetic_energy_and_motion": "H 60%, C 27%; bends C₆H₉O₂N₃ groups"}, {"frequency_cm-1": 1256, "symmetry": "B", "area_percent_of_strongest": 5, "kinetic_energy_and_motion": "H 58%, C 29%; bends C₆H₉O₂N₃ groups"}, {"frequency_cm-1": 1277, "symmetry": "A", "area_percent_of_strongest": "<1", "kinetic_energy_and_motion": "H 65%, C 27%; bends C₆H₉O₂N₃ groups"}, {"frequency_cm-1": 1277, "symmetry": "B", "area_percent_of_strongest": "<1", "kinetic_energy_and_motion": "H 54%, C 34%; bends C₆H₉O₂N₃ groups"}, {"frequency_cm-1": 1305, "symmetry": "A", "area_percent_of_strongest": 38, "kinetic_energy_and_motion": "H 41%, C 40%, N 18%"}, {"frequency_cm-1": 1312, "symmetry": "B", "area_percent_of_strongest": 2, "kinetic_energy_and_motion": "H 51%, C 30%, N 17%; bends C₆H₉O₂N₃ groups"}, {"frequency_cm-1": 1334, "symmetry": "B", "area_percent_of_strongest": 3, "kinetic_energy_and_motion": "C 53%, H 27%, N 20%"}, {"frequency_cm-1": 1335, "symmetry": "A", "area_percent_of_strongest": 20, "kinetic_energy_and_motion": "C 51%, H 25%, N 24%; stretches C–N antisymmetrically"}, {"frequency_cm-1": 1357, "symmetry": "B", "area_percent_of_strongest": 3, "kinetic_energy_and_motion": "H 53%, C 34%; bends C₆H₉O₂N₃ groups"}, {"frequency_cm-1": 1361, "symmetry": "A", "area_percent_of_strongest": 24, "kinetic_energy_and_motion": "H 60%, C 27%; bends C₆H₉O₂N₃ groups"}, {"frequency_cm-1": 1372, "symmetry": "B", "area_percent_of_strongest": 2, "kinetic_energy_and_motion": "H 57%, C 32%; bends C₆H₉O₂N₃ groups"}, {"frequency_cm-1": 1372, "symmetry": "A", "area_percent_of_strongest": 8, "kinetic_energy_and_motion": "H 60%, C 34%; bends C₆H₉O₂N₃ groups"}, {"frequency_cm-1": 1427, "symmetry": "B", "area_percent_of_strongest": 2, "kinetic_energy_and_motion": "C 54%, O 30%; stretches C–O symmetrically"}, {"frequency_cm-1": 1433, "symmetry": "A", "area_percent_of_strongest": 8, "kinetic_energy_and_motion": "C 49%, O 29%, H 21%; stretches C–O symmetrically"}, {"frequency_cm-1": 1442, "symmetry": "A", "area_percent_of_strongest": 5, "kinetic_energy_and_motion": "H 77%, C 17%; bends C₆H₉O₂N₃ groups"}, {"frequency_cm-1": 1451, "symmetry": "B", "area_percent_of_strongest": 2, "kinetic_energy_and_motion": "H 87%; bends C₆H₉O₂N₃ groups"}, {"frequency_cm-1": 1460, "symmetry": "B", "area_percent_of_strongest": 10, "kinetic_energy_and_motion": "N 37%, H 32%, C 31%; stretches C–N"}, {"frequency_cm-1": 1461, "symmetry": "A", "area_percent_of_strongest": 21, "kinetic_energy_and_motion": "N 38%, C 32%, H 30%; stretches C–N antisymmetrically"}, {"frequency_cm-1": 1514, "symmetry": "A", "area_percent_of_strongest": 7, "kinetic_energy_and_motion": "C 54%, H 26%, N 20%; stretches C–N"}, {"frequency_cm-1": 1516, "symmetry": "B", "area_percent_of_strongest": 2, "kinetic_energy_and_motion": "C 54%, H 26%, N 20%; stretches C–N"}, {"frequency_cm-1": 1544, "symmetry": "B", "area_percent_of_strongest": "<1", "kinetic_energy_and_motion": "H 82%; bends C₆H₉O₂N₃ groups"}, {"frequency_cm-1": 1551, "symmetry": "A", "area_percent_of_strongest": 4, "kinetic_energy_and_motion": "H 82%; bends C₆H₉O₂N₃ groups"}, {"frequency_cm-1": 1587, "symmetry": "A", "area_percent_of_strongest": 24, "kinetic_energy_and_motion": "C 77%, H 18%; stretches C–C antisymmetrically"}, {"frequency_cm-1": 1589, "symmetry": "B", "area_percent_of_strongest": 2, "kinetic_energy_and_motion": "C 80%; stretches C–C antisymmetrically"}, {"frequency_cm-1": 1607, "symmetry": "A", "area_percent_of_strongest": 1, "kinetic_energy_and_motion": "H 87%; bends H₂O groups"}, {"frequency_cm-1": 1612, "symmetry": "B", "area_percent_of_strongest": 3, "kinetic_energy_and_motion": "C 45%, H 36%, O 18%; stretches C–O antisymmetrically"}, {"frequency_cm-1": 1624, "symmetry": "A", "area_percent_of_strongest": 2, "kinetic_energy_and_motion": "C 54%, H 24%, O 21%; stretches C–O antisymmetrically"}, {"frequency_cm-1": 1632, "symmetry": "B", "area_percent_of_strongest": 1, "kinetic_energy_and_motion": "H 94%; bends C₆H₉O₂N₃ groups"}, {"frequency_cm-1": 1636, "symmetry": "A", "area_percent_of_strongest": 3, "kinetic_energy_and_motion": "H 94%; bends H₂O groups"}, {"frequency_cm-1": 1641, "symmetry": "B", "area_percent_of_strongest": 1, "kinetic_energy_and_motion": "H 70%, C 19%"}, {"frequency_cm-1": 1656, "symmetry": "A", "area_percent_of_strongest": 5, "kinetic_energy_and_motion": "H 80%; bends C₆H₉O₂N₃ groups"}, {"frequency_cm-1": 1669, "symmetry": "B", "area_percent_of_strongest": 2, "kinetic_energy_and_motion": "H 88%; bends C₆H₉O₂N₃ groups"}, {"frequency_cm-1": 1678, "symmetry": "A", "area_percent_of_strongest": 1, "kinetic_energy_and_motion": "H 92%; bends C₆H₉O₂N₃ groups"}, {"frequency_cm-1": 2645, "symmetry": "B", "area_percent_of_strongest": 33, "kinetic_energy_and_motion": "H 92%; stretches N–H"}, {"frequency_cm-1": 2648, "symmetry": "A", "area_percent_of_strongest": 32, "kinetic_energy_and_motion": "H 92%; stretches N–H"}, {"frequency_cm-1": 3041, "symmetry": "A", "area_percent_of_strongest": 58, "kinetic_energy_and_motion": "H 95%; stretches C–H symmetrically"}, {"frequency_cm-1": 3042, "symmetry": "B", "area_percent_of_strongest": 1, "kinetic_energy_and_motion": "H 94%; stretches C–H symmetrically"}, {"frequency_cm-1": 3064, "symmetry": "A", "area_percent_of_strongest": 20, "kinetic_energy_and_motion": "H 92%; stretches C–H"}, {"frequency_cm-1": 3064, "symmetry": "B", "area_percent_of_strongest": 8, "kinetic_energy_and_motion": "H 92%; stretches C–H"}, {"frequency_cm-1": 3100, "symmetry": "A", "area_percent_of_strongest": 2, "kinetic_energy_and_motion": "H 91%; stretches C–H antisymmetrically"}, {"frequency_cm-1": 3102, "symmetry": "B", "area_percent_of_strongest": 11, "kinetic_energy_and_motion": "H 91%; stretches C–H antisymmetrically"}, {"frequency_cm-1": 3232, "symmetry": "A", "area_percent_of_strongest": 15, "kinetic_energy_and_motion": "H 91%; stretches C–H"}, {"frequency_cm-1": 3233, "symmetry": "B", "area_percent_of_strongest": 8, "kinetic_energy_and_motion": "H 91%; stretches C–H"}, {"frequency_cm-1": 3260, "symmetry": "A", "area_percent_of_strongest": 63, "kinetic_energy_and_motion": "H 94%; stretches N–H"}, {"frequency_cm-1": 3263, "symmetry": "B", "area_percent_of_strongest": 4, "kinetic_energy_and_motion": "H 94%; stretches N–H"}, {"frequency_cm-1": 3269, "symmetry": "B", "area_percent_of_strongest": 10, "kinetic_energy_and_motion": "H 91%; stretches C–H"}, {"frequency_cm-1": 3269, "symmetry": "A", "area_percent_of_strongest": 19, "kinetic_energy_and_motion": "H 91%; stretches C–H"}, {"frequency_cm-1": 3401, "symmetry": "A", "area_percent_of_strongest": 28, "kinetic_energy_and_motion": "H 93%; stretches N–H"}, {"frequency_cm-1": 3403, "symmetry": "B", "area_percent_of_strongest": "<1", "kinetic_energy_and_motion": "H 93%; stretches N–H"}, {"frequency_cm-1": 3450, "symmetry": "B", "area_percent_of_strongest": 45, "kinetic_energy_and_motion": "H 94%; stretches O–H"}, {"frequency_cm-1": 3453, "symmetry": "A", "area_percent_of_strongest": 30, "kinetic_energy_and_motion": "H 94%; stretches O–H"}, {"frequency_cm-1": 3509, "symmetry": "A", "area_percent_of_strongest": 100, "kinetic_energy_and_motion": "H 92%; stretches N–H"}, {"frequency_cm-1": 3511, "symmetry": "B", "area_percent_of_strongest": 1, "kinetic_energy_and_motion": "H 92%; stretches N–H"}, {"frequency_cm-1": 3546, "symmetry": "B", "area_percent_of_strongest": 26, "kinetic_energy_and_motion": "H 94%; stretches O–H"}, {"frequency_cm-1": 3548, "symmetry": "A", "area_percent_of_strongest": 24, "kinetic_energy_and_motion": "H 94%; stretches O–H"}, {"frequency_cm-1": 3599, "symmetry": "A", "area_percent_of_strongest": 42, "kinetic_energy_and_motion": "H 96%; stretches O–H symmetrically"}, {"frequency_cm-1": 3680, "symmetry": "B", "area_percent_of_strongest": 21, "kinetic_energy_and_motion": "H 92%; stretches O–H antisymmetrically"}], "optical_modes_by_where_symmetry_allows_them": {"Raman and infrared": "76A + 77B"}, "mean_electronic_permittivity": 2.59}, "ground_state": {"method": "r²SCAN+rVV10", "program": "dft", "energy_above_hull_meV_per_atom": 126, "magnetic_order": "none"}, "notes_on_the_results": {"notes": ["Its lines under 50 cm⁻¹ aren't counted among the strongest, in the shares or in the efficiencies. They lie close to the laser's own line, and their areas go nearly as the inverse square of an unsure frequency. As calculated, and in percent of the strongest line above 50 cm⁻¹, those areas are 72 at 26 and 12 at 49 cm⁻¹.", "In the vibration at 3509 cm⁻¹, with the largest move of an atom taken as 0.1 Å, the first-order changes of length include 0.00 to +0.11 Å for N–H (1.01 to 1.07 Å long, and changing most at 1.01).", "For the three strongest lines above 50 cm⁻¹, the sites with at least 15% of the kinetic energy are: H9 (91%) in the A line at 3509 cm⁻¹; H6 (92%) in the A line at 3260 cm⁻¹; H8 (70%) and H11 (24%) in the A line at 3041 cm⁻¹. An element's sites are numbered in the structure's order.", "The polar mode at 26 cm⁻¹ is so soft that a small error in the forces would move it far."]}, "run_times": {"this_property": ["r²SCAN+rVV10 finite-difference Γ-point phonons with their ground state (52 atoms, 20 k-points): 18 min on 16 vCPUs (Intel Xeon).", "r²SCAN DFPT permittivity and Born charges with their ground state (52 atoms, 20 k-points, further k-points of its own for the field's response): 57 s on 16 vCPUs (Intel Xeon).", "r²SCAN DFPT Raman tensors and χ⁽²⁾ with their ground state (52 atoms, 18 k-points, 32-point k-mesh for the density and further k-points of its own for the field's response): 3.3 min on 16 vCPUs (Intel Xeon).", "Together these used 5.9 vCPU-hours."]}}